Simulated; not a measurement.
{"formula": "CuAu8Zn2", "space_group": "C2/m", "property": "optical response and colour of a metal", "method": {"name": "r²SCAN", "program": "dft", "known_error": "In our tests on 21 metals, its reflectance near 633 nm missed the measured one by 4 percentage points in the median, but by 19 to 28 in copper, TiN and AuAl₂, and in an earlier test by 38 in VN."}, "notes": ["The spectrum is that of independent particles, without local fields or spin–orbit coupling. The free electrons' damping isn't calculated, but taken as 0.1 eV. The transitions between bands are smeared by 0.1 eV, and their lifetimes, which would smooth peaks and dips, are left out.", "A reflectance is a flat surface's at normal incidence, and the colour is that of its mirror reflection in daylight. They and ε are means over polarisations. The film is free-standing and has that mean ε, and the sunlight is AM1.5G. The sphere is far smaller than the wavelength, and a value for a range is a mean over photon energy.", "r²SCAN puts the filled d bands of Au too high, so any transitions from them begin too low, in a true metal by some tenths of an eV.", "The lowest plasmon is taken as the first energy at which ε₁ rises through zero with an ε₂ under 2, or under 5 if that zero is sharp."], "structure": {"cell": {"a": 14.237, "b": 4.14, "c": 6.477, "beta": 109.08}, "sites": [["Cu", "2a", 0, 0, 0], ["Au", "4i", 0.1005, 0, 0.4517], ["Au", "4i", 0.1763, 0, 0.9231], ["Au", "4i", 0.3538, 0, 0.7966], ["Au", "4i", 0.4577, 0, 0.266], ["Zn", "4i", 0.2808, 0, 0.3517]], "relaxed_in": "r²SCAN", "starting_structure": "a calculated one from the Alexandria database"}, "values": {"unscreened_plasma_energy_of_free_electrons_eV": 7.57, "least_unscreened_plasma_energy_over_polarisations_eV": 7.29, "polarisation_of_plasmon_and_onset": "none, as they are those of the mean ε", "lowest_plasmon_eV": null, "interband_onset_eV": null, "reflectance_percent": {"450 nm": 49, "550 nm": 68, "633 nm": 85, "650 nm": 87}, "permittivity_at_633_nm": {"ε1": -14, "ε2": 4.8}, "interband_ε2": {"0.5 eV": 110, "0.75 eV": 40, "1 eV": 21, "1.25 eV": 12, "1.5 eV": 6.6, "2 eV": 4.1, "3 eV": 7.7, "5 eV": 4.7}, "plasmonic_quality_−ε1/ε2_at_633_nm": 2.9, "colour_CIELAB": {"L*": 87, "a*": 6, "b*": 18, "C*": 19}, "sunlight_absorbed_by_an_opaque_piece_percent": 20, "daylight_through_a_10_nm_film_percent": 48, "width_of_hyperbolic_range_eV": 0.0, "absorption_of_a_small_sphere_in_water_um2_per_um3": {"400 to 700 nm": 29, "700 to 1350 nm": 1.3}, "mean_interband_ε2_from_800_to_2500_nm": 30}, "ground_state": {"method": "r²SCAN", "program": "dft", "energy_above_hull_meV_per_atom": 21, "magnetic_order": "none"}, "notes_on_the_results": {"notes": ["The free electrons' plasma energy is 7.57 eV (7.8 along b, 7.6 at 35° from c and 7.3 at 54° from a). The mean ε₁ first rises through zero at 5.54 eV, but with an ε₂ of 4.4 that is too damped to count as a plasmon. With such a loss a zero counts only if its width is under a fifth of its energy, and this one's width is more than that energy. The mean ε has no plasmon up to 23 eV.", "Up to 8 eV, the mean ε₂ of the transitions between bands has a local peak of 7.8 at 3.1 eV. It is already over 1 at 0.3 eV, the lowest energy that is looked at, so no onset is given.", "The absorption of a small sphere of it in water has no strong, clear peak between 0.5 and 5 eV, but rises to 82 μm² per μm³ by 5 eV. The sphere's plasmon needs ε₁ near −3.5 and a small ε₂.", "From 5.40 eV to 5.82 eV, ε₁ is negative for one polarisation and positive for another. But to count as hyperbolic it has to be larger in size than ε₂ in both, and no such range is 0.05 eV wide. Within that stretch it comes nearest at 5.56 eV, where ε is −0.09 + 4.3i perpendicular to the bc plane and 0.09 + 4.4i along b."]}, "run_times": {"this_property": ["r²SCAN single point with independent-particle optics (11 atoms, 384 k-points, 155 bands, k·p interpolation between the k-points): 72 s on 16 vCPUs (AMD EPYC)."]}}